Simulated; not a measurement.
{"title": "HCl(g) → Cl* + H*, at the two atoms of one dimer (bare As and bare As) on AlAs(001)-c(4×4)β", "sort": "dissociative adsorption", "process": "epitaxy on AlAs from the vapour, or its doping, pretreatment or contamination", "equation": "HCl(g) → Cl* + H*", "surface": "AlAs(001)-c(4×4)β: blocks of three As dimers on a whole layer of As. It is clean. The site is the two atoms of one dimer (As and As), which are bare. That dimer is the middle one of its block. In the equation, * marks a group on the surface.", "molecules": ["hydrogen chloride"], "series": [{"series": "dissociative adsorption, as the crystal changes (reaction: HCl(g) → Cl* + H*; face: (001)-c(4×4)β; cover of the other sites: none; at the two atoms of one dimer (bare As and bare As))", "what_changes": "the crystal", "here": "AlAs"}, {"series": "dissociative adsorption, as the reaction changes (crystal: AlAs; face: (001)-c(4×4)β; cover of the other sites: none; at the two atoms of one dimer (bare As and bare As))", "what_changes": "the reaction", "here": "HCl(g) → Cl* + H*"}], "method": {"slab": "The slab has 8 atomic layers, and was built at the bulk's r²SCAN+rVV10 lattice constants. Its lowest two layers are held, as is the underside's ending of H on three dangling bonds in four. The top's reconstruction and cover were chosen, and weren't tested against others. For this record DFT relaxed all but the 28 held atoms of the slab's 74 (Al₂₄As₃₈H₁₂), in a periodic cell of 11.33 by 11.33 Å at 90° (1.28 nm²) that is 27.5 Å high. Any DFT that went into making the slab beforehand, as for its lattice constants, was done in our DFT code, another plane-wave PAW code.", "dft": "Plane-wave PAW DFT in VASP 6.6.1, with a cutoff of 500 eV, a 2×2 mesh of k-points shifted from Γ by 0.5 and 0.5 of a step, Gaussian smearing of 0.02 eV and a dipole correction. Each gas is one molecule in a box, at the same cutoff. The PAW datasets are VASP's Al, As_d, Cl_h and H_GW, whose projectors are applied in real space on slabs. Structures were converged on r²SCAN+rVV10's own forces, to 0.03 eV/Å unless a doubt says otherwise, by our optimiser, in which a learned potential only chooses the next point. Each energy is then a single point from a fresh start, with its total moment held at a whole number. Where a closed shell on a slab had orbitals that polarise easily, or a narrow gap, a start with opposed moments was tried too, and a triplet if that won, if the gap was narrow or, in r²SCAN+rVV10, if one atom had filled and empty levels close together. A molecule with a small gap was tried at other total moments. Other methods began from r²SCAN+rVV10's moments, and on a slab kept an open shell's total. The lowest state is given, and that search can miss a lower one. The values in HSE06-D3(BJ), rev-vdW-DF2 and RPBE are such single points on r²SCAN+rVV10's structures, and not those methods' own minima or saddles. RPBE has no dispersion term, so can put a state that dispersion binds, as it does a large adsorbed molecule, far too high. Short launches in RPBE start each run, seed its spins, and print the charges of r²SCAN+rVV10's orbitals, which they then hold still. Their energies and forces, of which VASP can warn, aren't used.", "search": "Paths were searched with the potential PET-MAD (PET-MAD-S 1.6, learned from r²SCAN without spin), with D3(BJ) added. From 2 choices of reacting atoms it relaxed 97 poses with the bonds half made, tried to climb from 3 of them to saddles, and drove the bonds from 10 other starts, and found 13 paths, repeats included. One of the lowest paths was then tried in DFT. Each saddle has a negative curvature in DFT, and was followed down on both sides. A lower path, or another reaction altogether, may exist. Any barrier between the gas and the path's start wasn't searched for in DFT.", "zero_point_terms": "They are harmonic, from the vibrations of 8 atoms at and around the reacting bonds, with all the others held. Each is for r²SCAN+rVV10's own states, and needn't suit a method whose value is between others. DFT's are from central differences of 0.03 Å, which soften the turning of an X–H, so that a free H₂'s or HF's reads up to about 200i cm⁻¹. "}, "known_errors": ["This sort of step missed our check against measurements. Against 3 measured activation energies of hydrides' and HCl's sticking on Si(001) and Ge(001), with zero-point terms added and the lowest of our mechanisms for each, r²SCAN+rVV10 was off by 0.33 eV on average (98% of their mean size), and too low in each. On the same structures the error was 0.26 eV (77%) in HSE06-D3(BJ), 0.21 eV (62%) in rev-vdW-DF2, 0.19 eV (57%) in RPBE. An apparent activation energy of sticking is only a rough measure of the saddle's energy from the gas. These checks, and any counts of repeated searches, are from calculations in our DFT code, another code. On our DFT code's structures for 81 cases, VASP's barriers and energies differed from that code's by a mean 0.016 eV in r²SCAN+rVV10 (1.4% of their mean size), by 0.009 eV or less in HSE06-D3(BJ) and RPBE (under 1%), and by 0.031 eV in rev-vdW-DF2 (3%). In the 38 quickest of 64 cases that were repeated whole, r²SCAN+rVV10's values differed by a median 0.013 eV (1%). But three of those searches ended with another path or site, and had values up to fourfold, or 1.5 eV, apart.", "In 94 random steps of this kind, a second search with two to four times the tries found a path more than 0.1 eV lower, or one with no barrier, in 6, where barriers averaged 1.0 eV. Six slower ones hadn't ended, and neither search can find a mechanism that wasn't among its routes.", "In our DFT code, a finer k-mesh moved barriers and reaction energies by under 0.01 eV on average (under 1%), and by 0.17 eV at most.", "Energies are electronic ones, extrapolated to no smearing, with no zero-point, thermal or entropy terms and no spin–orbit coupling. They hold for this slab and coverage, and the slab's size wasn't varied for this case."], "reacting_bonds": {"site_and_mechanism": "Cl goes to a surface As atom and H to the other", "bonds_to_form": ["Cl75–As4", "H76–As6"], "bonds_to_break": ["Cl75–H76"], "bonds_free_to_break_or_stay": ["As4–As6"]}, "outcome": "One saddle was found on the path.", "values": [{"quantity": "barrier", "definition": "The energy of the saddle less that of the adsorbed complex. The path itself starts 0.05 eV above the latter, and no barrier between those two was calculated.", "eV": {"r²SCAN+rVV10": 0.89, "HSE06-D3(BJ)": 0.97, "rev-vdW-DF2": 0.8, "RPBE": 1.01}, "agreement": "The slab's 3 methods with dispersion span 0.17 eV, or 19% of r²SCAN+rVV10's value.", "zero_point_term_to_add_eV": {"r²SCAN+rVV10": -0.03}}, {"quantity": "saddle's energy from the gas", "definition": "The energy of the saddle less that of the reactants apart. It's negative where the saddle lies below the gas's level.", "eV": {"r²SCAN+rVV10": 0.69, "HSE06-D3(BJ)": 0.73, "rev-vdW-DF2": 0.62, "RPBE": 1.08}, "agreement": "The slab's 3 methods with dispersion agree on the sign, and span 0.11 eV, or 16% of r²SCAN+rVV10's value. RPBE, without dispersion, has the same sign as r²SCAN+rVV10.", "zero_point_term_to_add_eV": {"r²SCAN+rVV10": -0.01}}, {"quantity": "reverse barrier", "definition": "The energy of the saddle less that of the path's end.", "eV": {"r²SCAN+rVV10": 0.18, "HSE06-D3(BJ)": 0.2, "rev-vdW-DF2": 0.17, "RPBE": 0.17}, "agreement": "The slab's 3 methods with dispersion span 0.03 eV, or 17% of r²SCAN+rVV10's value.", "zero_point_term_to_add_eV": {"r²SCAN+rVV10": -0.05}}, {"quantity": "largest rise", "definition": "Each method's own largest rise from one state to a later one, between the reactants and the products, among the states that it calculated. In r²SCAN+rVV10 it's from the adsorbed complex to the saddle.", "eV": {"r²SCAN+rVV10": 0.89, "HSE06-D3(BJ)": 0.97, "rev-vdW-DF2": 0.8, "RPBE": 1.08}, "agreement": "The slab's 3 methods with dispersion span 0.17 eV, or 19% of r²SCAN+rVV10's value.", "zero_point_term_to_add_eV": {"r²SCAN+rVV10": -0.03}}, {"quantity": "adsorption energy", "definition": "The energy of the adsorbed complex less that of the reactants apart. It's negative where the gas binds, before it reacts. Only places near the reacting sites were searched.", "eV": {"r²SCAN+rVV10": -0.2, "HSE06-D3(BJ)": -0.24, "rev-vdW-DF2": -0.18, "RPBE": 0.07}, "agreement": "The slab's 3 methods with dispersion agree on the sign, and span 0.06 eV, or 30% of r²SCAN+rVV10's value. RPBE, without dispersion, has the opposite sign to r²SCAN+rVV10.", "zero_point_term_to_add_eV": {"r²SCAN+rVV10": 0.02}}, {"quantity": "reaction energy", "definition": "The energy of the path's end less that of the reactants apart. It's negative where the step releases energy. The product is the minimum in which this path ends, and may not be the lowest.", "zero_point_term_to_add_eV": {"r²SCAN+rVV10": 0.04}}, {"quantity": "reaction energy to the lowest product found", "definition": "The same equation's energy, to the lowest product found, which DFT relaxed from a like state that this or another case had reached on the same face. This case's series take this value. Its route or site, before it relaxed: as in the same step on GaAs. In it As4 is bonded to H76, As11 and As10; As6 is bonded to Cl75, As14 and As12; Cl75 is bonded to As6; H76 is bonded to As4.", "eV": {"r²SCAN+rVV10": -0.29, "HSE06-D3(BJ)": -0.34, "rev-vdW-DF2": -0.25, "RPBE": 0.17}, "agreement": "The slab's 3 methods with dispersion agree on the sign, and span 0.09 eV, or 31% of r²SCAN+rVV10's value. RPBE, without dispersion, has the opposite sign to r²SCAN+rVV10."}], "rate_constants": {"about": "log₁₀ of rates in s⁻¹ over one saddle at one site, by harmonic transition-state theory. Each takes its method's energies, and r²SCAN+rVV10's quantum vibrations of the atoms that the zero-point terms cover, with those under 50 cm⁻¹ raised to that. The spread is that of the methods with dispersion. It isn't the whole error, since tunnelling, other paths, anharmonic motion and the other atoms' entropy are left out. None is given where a barrier is too low for the theory, or from a molecule that the method binds by under 3kT. They haven't been checked against measurements, and aren't rates of growth or etching.", "tables": [{"of": "From the gas over the saddle. It's for a free site and an ideal gas at 1 Torr, and holds while adsorbed molecules mostly desorb again. None is given where they would mostly fill the site.", "rates": [{"celsius": 400, "log10_per_second": {"r²SCAN+rVV10": -2.0, "HSE06-D3(BJ)": -2.2, "rev-vdW-DF2": -1.4, "RPBE": -4.9}, "spread_in_decades": 0.8}, {"celsius": 550, "log10_per_second": {"r²SCAN+rVV10": -1.0, "HSE06-D3(BJ)": -1.2, "rev-vdW-DF2": -0.5, "RPBE": -3.3}, "spread_in_decades": 0.7}, {"celsius": 700, "log10_per_second": {"r²SCAN+rVV10": -0.3, "HSE06-D3(BJ)": -0.5, "rev-vdW-DF2": 0.1, "RPBE": -2.3}, "spread_in_decades": 0.6}]}, {"of": "From the adsorbed complex over the saddle. The molecule can desorb instead, so this doesn't rank gases by how readily they react.", "rates": [{"celsius": 400, "log10_per_second": {"r²SCAN+rVV10": 5.4, "HSE06-D3(BJ)": 4.9, "rev-vdW-DF2": null, "RPBE": null}}, {"celsius": 550, "log10_per_second": {"r²SCAN+rVV10": null, "HSE06-D3(BJ)": 6.1, "rev-vdW-DF2": null, "RPBE": null}}]}, {"of": "Backwards from the path's end over the saddle.", "rates": [{"celsius": 400, "log10_per_second": {"r²SCAN+rVV10": 11.9, "HSE06-D3(BJ)": 11.7, "rev-vdW-DF2": 11.9, "RPBE": 12.0}, "spread_in_decades": 0.2}, {"celsius": 550, "log10_per_second": {"r²SCAN+rVV10": 12.1, "HSE06-D3(BJ)": 11.9, "rev-vdW-DF2": 12.1, "RPBE": 12.2}, "spread_in_decades": 0.2}, {"celsius": 700, "log10_per_second": {"r²SCAN+rVV10": 12.2, "HSE06-D3(BJ)": 12.1, "rev-vdW-DF2": 12.3, "RPBE": 12.3}, "spread_in_decades": 0.2}]}]}, "notes": ["HSE06-D3(BJ)'s exact exchange is on VASP's coarser grid (PRECFOCK = Fast). "], "states": {"about": "All of these are r²SCAN+rVV10's, unless a key names another method. An atom's number is its place in the cell, and a bonded neighbour is any atom within about 1.3 times the sum of the covalent radii, which at a saddle can be a mere contact. Energies count from the surface before the step, with any arriving gas far away. An imaginary wavenumber is from DFT's curvature along a direction that the optimiser's model gave, so its size is roughly a lower limit. Stiff vibrations are the harmonic ones above 1300 cm⁻¹, of the atoms around the reacting bonds alone. A slab's gap and edges are those of the whole thin slab at its k-points, surface states and underside included, so they aren't the material's own. Those points omit Γ, so they can overstate even the slab's gap, and serve only to compare states. Where a molecule has no bound empty level, its LUMO is a state of its box. The dipole is the whole cell's, and is positive where its positive end is on top. Bader's charges are left out where their basins were doubtful, and on a slab with covalent bonds between like atoms, where their signs can mislead. Hirshfeld's are on another scale, and are usually several times smaller. ", "in_order": [{"state": "the surface before the step", "is": "a minimum", "lengths_Å": {"As4–As6": 2.58}, "bonded_neighbours_Å": {"As4": "As10 2.50, As11 2.50, As6 2.58", "As6": "As14 2.50, As12 2.50, As4 2.58"}, "hirshfeld_charges_e": {"As4": 0.07, "As6": 0.07}, "gap_eV": {"r²SCAN+rVV10": 1.17, "HSE06-D3(BJ)": 1.63}, "band_edges_from_the_vacuum_eV": {"r²SCAN+rVV10": {"highest_filled": -5.33, "lowest_empty": -4.15}, "HSE06-D3(BJ)": {"highest_filled": -5.55, "lowest_empty": -3.92}}, "dipole_e_Å": -0.37}, {"state": "the arriving gas", "is": "a molecule of HCl", "lengths_Å": {"Cl75–H76": 1.28}, "stiff_vibrations_per_cm": [2979], "bonded_neighbours_Å": {"Cl75": "H76 1.28", "H76": "Cl75 1.28"}, "hirshfeld_charges_e": {"Cl75": -0.11, "H76": 0.11}, "homo_lumo_gap_eV": {"r²SCAN+rVV10": 7.79, "HSE06-D3(BJ)": 8.3}}, {"state": "the adsorbed complex", "is": "a minimum off the path, the lowest that was found with the gas whole, which may lie at another site", "energy_eV": -0.2, "lengths_Å": {"Cl75–H76": 1.3, "H76–As1": 2.48, "Cl75–As6": 3.65}, "stiff_vibrations_per_cm": [2643], "bonded_neighbours_Å": {"As1": "As7 2.46, As14 2.50, As5 2.59", "As6": "As12 2.50, As14 2.50, As4 2.58", "Cl75": "H76 1.30", "H76": "Cl75 1.30"}, "hirshfeld_charges_e": {"As1": 0.05, "As6": 0.08, "Cl75": -0.1, "H76": 0.06}, "gap_eV": {"r²SCAN+rVV10": 1.19, "HSE06-D3(BJ)": 1.65}, "dipole_e_Å": -0.5}, {"state": "the path's start", "is": "a minimum", "energy_eV": -0.15, "lengths_Å": {"Cl75–As4": 3.85, "H76–As6": 2.94, "Cl75–H76": 1.28, "As4–As6": 2.58}}, {"state": "the saddle", "is": "a saddle", "energy_eV": 0.69, "lengths_Å": {"Cl75–As4": 2.96, "H76–As6": 1.56, "Cl75–H76": 2.01, "As4–As6": 2.53}, "angles_deg": {"H76–Cl75–As4": 70, "As6–As4–Cl75": 67, "Cl75–H76–As6": 117, "As4–As6–H76": 89}, "imaginary_wavenumber_per_cm": 555, "stiff_vibrations_per_cm": [1846], "bonded_neighbours_Å": {"As4": "As10 2.51, As6 2.53, As11 2.55", "As6": "H76 1.56, As12 2.48, As14 2.49, As4 2.53", "Cl75": "none", "H76": "As6 1.56"}, "hirshfeld_charges_e": {"As4": 0.15, "As6": 0.15, "Cl75": -0.28, "H76": 0.01}, "gap_eV": {"r²SCAN+rVV10": 1.0, "HSE06-D3(BJ)": 1.45}, "dipole_e_Å": -0.73}, {"state": "the path's end", "is": "a minimum", "lengths_Å": {"Cl75–As4": 2.54, "H76–As6": 1.51, "Cl75–H76": 2.84, "As4–As6": 2.53}, "stiff_vibrations_per_cm": [2208], "bonded_neighbours_Å": {"As4": "As10 2.53, As6 2.53, As11 2.70, Cl75 2.54", "As6": "H76 1.51, As14 2.48, As12 2.49, As4 2.53", "Cl75": "As4 2.54", "H76": "As6 1.51"}, "hirshfeld_charges_e": {"As4": 0.19, "As6": 0.17, "Cl75": -0.25, "H76": 0.02}, "gap_eV": {"r²SCAN+rVV10": 0.89, "HSE06-D3(BJ)": 1.34}, "dipole_e_Å": -0.58}]}, "structures": {"about": "Positions in Å of the reacting groups and the atoms that hold them, with the vacuum along +z. The slab is periodic in its plane, so two bonded atoms may be printed a cell apart. The minima and saddles are r²SCAN+rVV10's.", "the path's start": "As4 6.20 6.22 16.71; As6 8.03 8.04 16.70; As10 7.19 4.41 15.29; As11 4.41 7.19 15.27; As12 9.84 7.06 15.28; As14 7.07 9.84 15.27; Cl75 8.50 5.90 19.78; H76 8.67 7.12 19.42", "the saddle": "As4 6.20 6.19 16.79; As6 7.96 7.98 16.45; As10 7.22 4.38 15.37; As11 4.41 7.17 15.27; As12 9.93 6.99 15.30; As14 7.01 9.94 15.25; Cl75 8.42 6.04 18.76; H76 8.33 7.88 17.96", "the path's end": "As4 6.34 6.18 16.98; As6 7.99 8.01 16.40; As10 7.24 4.39 15.43; As11 4.43 7.14 15.33; As12 9.98 6.99 15.31; As14 6.99 9.93 15.19; Cl75 8.24 5.84 18.64; H76 8.39 8.53 17.76"}, "run_times": ["relaxations with the learned potential PET-MAD and D3(BJ) (74 atoms): 29 s on 8 vCPUs (AMD EPYC).", "search for the step's paths with the learned potential PET-MAD and D3(BJ) (76 atoms): 522 s on 16 vCPUs (AMD EPYC).", "r²SCAN+rVV10 relaxation in VASP, with the learned potential PET-MAD choosing the steps, 4 runs (74 to 76 atoms): 603 to 1,015 s each on 32 vCPUs (AMD EPYC, Intel Xeon).", "r²SCAN+rVV10 single point in VASP, after a rough start in RPBE, 7 runs (74 to 76 atoms): 1,273 to 1,680 s each on 32 vCPUs (AMD EPYC).", "r²SCAN+rVV10 relaxation of a molecule in VASP, with the learned potential PET-MAD choosing the steps (2 atoms): 76 s on 8 vCPUs (AMD EPYC).", "r²SCAN+rVV10 single point of a molecule in VASP, after a rough start in RPBE (2 atoms): 93 s on 8 vCPUs (AMD EPYC).", "r²SCAN+rVV10 search for saddles and their ends in VASP, with the learned potential PET-MAD choosing the steps (76 atoms): 3,820 s on 32 vCPUs (AMD EPYC).", "rev-vdW-DF2 single point in VASP, after a rough start in RPBE, 5 runs (74 to 76 atoms): 545 to 740 s each on 32 vCPUs (AMD EPYC, Intel Xeon).", "RPBE single point in VASP, after a rough start in RPBE, 5 runs (74 to 76 atoms): 627 to 1,194 s each on 32 vCPUs (AMD EPYC).", "HSE06-D3(BJ) single point in VASP, after a rough start in RPBE, 5 runs (74 to 76 atoms): 11,374 to 14,555 s each on 32 vCPUs (AMD EPYC, Intel Xeon).", "rev-vdW-DF2 single point of a molecule in VASP, after a rough start in RPBE (2 atoms): 40 s on 8 vCPUs (AMD EPYC).", "RPBE single point of a molecule in VASP, after a rough start in RPBE (2 atoms): 21 s on 8 vCPUs (AMD EPYC).", "HSE06-D3(BJ) single point of a molecule in VASP, after a rough start in RPBE (2 atoms): 30 s on 8 vCPUs (AMD EPYC).", "r²SCAN+rVV10 force constants by finite differences in VASP, 4 runs (74 to 76 atoms): 6,551 to 8,202 s each on 32 vCPUs (AMD EPYC, Intel Xeon).", "r²SCAN+rVV10 force constants by finite differences in VASP (2 atoms): 348 s on 8 vCPUs (AMD EPYC)."]}